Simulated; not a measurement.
{"formula": "USnF6", "space_group": "P2/c", "property": "band gap", "method": {"name": "HSE06, without phonons or spin–orbit coupling", "program": "dft", "known_error": "We have no test on such magnets, and in our tests on four magnetic dioxides of actinides HSE06 missed the measured gap by 0.3 eV on average."}, "notes": ["The least direct gap is taken within one spin.", "Spin–orbit coupling, which is left out, splits a partly filled f shell, and may change this gap markedly.", "Coordinates of k are in the reciprocal axes of the conventional cell.", "The remaining notes are on the crystal's structure and ground state.", "A partly filled 5f shell has several states in r²SCAN, and a calculation can end in one that is up to 0.1 eV per atom above the lowest, with another gap and another ranking of the magnetic orders. In our tests against measurement, r²SCAN bound uranium's fluorides and chlorides too strongly, by 0.06 to 0.24 eV per atom, and most at its highest valences.", "The ground state's moments on uranium are the spins alone, without the orbital moments that spin–orbit coupling brings. The real moments on uranium, and their order, may be quite different, or they may vanish.", "r²SCAN puts the filled 5f levels of uranium too high and the empty ones too low, so the real gap may be much wider than r²SCAN's, as it was by 1.5 to 2 eV in our tests of three dioxides.", "r²SCAN+rVV10 can choose the wrong magnetic order, or give one to a crystal that really has none."], "caution": "The crystal's structure or ground state is in some doubt; see the notes after the results.", "values": {"band_gap_eV": 3.32, "gap_type": "indirect", "valence_top_at": "zone-boundary point k = (0.5, 0, 0)", "conduction_bottom_at": "zone-boundary point k = (0, 0.5, 0)", "least_direct_gap_eV": 3.38, "least_direct_gap_at": "zone-boundary point k = (0.5, 0, 0)", "band_gap_with_spin_orbit_eV": null}, "structure": {"cell": {"a": 6.886, "b": 5.235, "c": 7.769, "beta": 120.05}, "sites": [["U", "2e", 0, 0.0272, 0.25], ["Sn", "2f", 0.5, 0.5257, 0.25], ["F", "4g", 0.1112, 0.2094, 0.0307], ["F", "4g", 0.2517, 0.3201, 0.4274], ["F", "4g", 0.3184, 0.1817, 0.8058]], "relaxed_in": "r²SCAN+rVV10", "starting_structure": "a guess, made by putting other elements into another crystal's structure, and relaxing or resizing it with learned potentials"}, "ground_state": {"method": "r²SCAN+rVV10", "program": "dft", "energy_above_hull_meV_per_atom": 0, "band_gap_eV": 0.93, "band_gap_with_spin_orbit_eV": 0.78, "magnetic_order": "ferromagnetic", "kind_of_order_is_decided_in_this_method": false}, "notes_on_the_results": {"notes": ["Both edges belong to the majority spin.", "HSE06 with spin–orbit coupling isn't set up here for magnets. The change that the coupling makes in r²SCAN+rVV10 would leave a gap of 3.17 eV, but what it does to this partly filled shell there needn't hold in HSE06.", "The remaining notes are on the crystal's structure and ground state.", "The magnetic order is undecided, since the lowest states are too close to rank with confidence.", "The gap depends on the order: in r²SCAN+rVV10 and on the same k-points, another state, with opposed spins and no net moment, has a gap that is 0.05 eV wider."]}, "run_times": {"this_property": ["HSE06 single point with band energies, 2 runs (16 atoms, 36 k-points, bands at 9 k-points, spin-polarised): 6.7 to 9.3 min each on 16 vCPUs (Intel Xeon).", "PBEsol+U single point, 2 runs (16 atoms, 18 k-points, spin-polarised): 24 to 30 s each on 4 vCPUs (Intel Xeon).", "PBEsol+U search for the lowest filling of the orbitals (16 atoms, 18 k-points, spin-polarised, light settings): 2.4 min on 4 vCPUs (Intel Xeon).", "Together these used 4.5 vCPU-hours."]}}